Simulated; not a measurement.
{"formula": "TlCu3S2", "space_group": "C2/m", "property": "effective masses", "method": {"name": "r²SCAN without spin–orbit coupling or phonons, as the bare bands' conductivity masses, averaged over each edge's carriers at 300 K", "program": "The DFT code and BoltzTraP2 26.3.1"}, "notes": ["A carrier's mass is the harmonic mean over directions.", "The distance to the next band is the least at one k-point, among the states within 0.1 eV of the edge.", "Spin–orbit coupling on its heavy atoms can change the masses markedly.", "Coordinates of k are in the reciprocal axes of the conventional cell.", "The remaining notes are on the crystal's structure and ground state.", "r²SCAN puts Cu's and Ag's filled d levels too high, so such a compound's gap is typically 0.6 to 1.1 eV too narrow, and can close.", "With spin–orbit coupling a gap in r²SCAN is usually too narrow, so it needn't be nearer the real one than the gap without."], "caution": "Some of these results are doubtful; see the notes after them.", "values": {"electron_mass_mₑ": 0.45, "electron_masses_by_direction_mₑ": {"at 9° from the normal to the bc plane": 0.33, "along b": 0.38, "at 9° from c": 1.0}, "electron_density_of_states_mass_mₑ": 0.82, "effective_density_of_conduction_states_at_300_K_per_cm3": 1.8e+19, "conduction_bottom_at": "near k = (0, 0.4, 0)", "distance_to_the_next_conduction_band_eV": 0.48, "hole_mass_mₑ": 0.73, "hole_masses_by_direction_mₑ": {"along b": 0.26, "along c": 4.5, "normal to the bc plane": 28}, "hole_density_of_states_mass_mₑ": 2.7, "effective_density_of_valence_states_at_300_K_per_cm3": 1.1e+20, "valence_top_at": "near k = (0.43, 0, −0.53)", "distance_to_the_next_valence_band_eV": 0.06}, "structure": {"cell": {"a": 14.425, "b": 3.808, "c": 8.417, "beta": 110.99}, "sites": [["Tl", "4i", 0.1393, 0, 0.0504], ["Cu", "4i", 0.0584, 0, 0.4046], ["Cu", "4i", 0.3131, 0, 0.5769], ["Cu", "4i", 0.4115, 0, 0.3625], ["S", "4i", 0.1865, 0, 0.6678], ["S", "4i", 0.4757, 0, 0.7681]], "relaxed_in": "r²SCAN", "starting_structure": "a calculated one from the Materials Project"}, "ground_state": {"method": "r²SCAN", "program": "dft", "energy_above_hull_meV_per_atom": 9, "magnetic_order": "none"}, "notes_on_the_results": {"notes": ["The gap of these bands, 0.55 eV, is well under HSE06's with spin–orbit coupling, 1.00, so a light band's mass is probably too light.", "The remaining notes are on the crystal's structure and ground state.", "Learned potentials relaxed some other structures of this formula and put them higher, and DFT didn't calculate them, so one may still be lower."], "on_the_method": {"known_error": "These bands' gap is far from HSE06's, which our tests don't cover, and a light band's mass can then be off by a factor of two or more."}}, "run_times": {"this_property": ["r²SCAN single point with band energies, 5 runs (12 atoms, 108 k-points): from 10 s (bands at 86 k-points) to 16 s (bands at 320 k-points) on 16 vCPUs (AMD EPYC), summing to 68 s.", "r²SCAN single point with band energies (12 atoms, 108 k-points, bands at 1 k-point): 14 s on 4 vCPUs (AMD EPYC).", "BoltzTraP2, band interpolation and Boltzmann transport (12 atoms, 6 bands, 582 irreducible k-points): 6 s on 4 vCPUs (Intel Xeon).", "Together these used 19 vCPU-minutes."]}}